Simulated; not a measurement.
{"formula": "La10In3As3", "space_group": "P-62m", "property": "magnetic moments under pressure", "method": {"name": "r²SCAN, from cells of slightly less and more volume with the shape and atoms relaxed, at 0 K", "program": "dft", "known_error": "In our tests of r²SCAN on three strongly magnetic metals, the net moment's fall with pressure was within 12% of the measured one in two of them, but three times too small in YFe₂, and in 29 crystals whose d ln m/d ln V was 1 or more, another meta-GGA found no magnetic order in half, and typically differed by a factor of two in the rest."}, "caution": "The crystal's structure or ground state is in some doubt; see the notes after the results.", "structure": {"cell": {"a": 9.268, "c": 6.846}, "sites": [["La", "3f", 0.2498, 0, 0], ["La", "3g", 0.7546, 0, 0.5], ["La", "4h", "1/3", "2/3", 0.2748], ["In", "3f", 0.6058, 0, 0], ["As", "3g", 0.3784, 0, 0.5]], "relaxed_in": "r²SCAN", "starting_structure": "a guess, made by putting other elements into a known structure and scaling its cell"}, "values": {"log_moment_slope_with_log_volume": null, "hydrostatic_bulk_modulus_GPa": 49.5}, "ground_state": {"method": "r²SCAN", "program": "dft", "energy_above_hull_meV_per_atom": 108, "magnetic_order": "ferromagnetic", "kind_of_order_is_decided_in_this_method": false}, "notes_on_the_results": {"notes": ["With 2% less and more volume (steps of 0.02 in ln V), and the shape and atoms relaxed, in the same magnetic order, the pressure changes by +1.03 and −0.95 GPa, which is a bulk modulus of 49.5 GPa. Each 1% of volume changes a by 0.26% and c by 0.48%.", "The moments are too weak for a slope, at 0.045 μB per atom. From the squeezed cell to the stretched one, the integral of the spin density's size is 0.039, 0.045 and 0.050 μB per atom.", "The remaining notes are on the crystal's structure and ground state.", "The magnetic order is undecided, since a rougher run with opposed spins, which are slight within the atomic spheres, ended near or below parallel spins and wasn't followed up. DFT often gives a metal weak moments that the real one lacks, so this one's may not be real."]}, "run_times": {"this_property": ["r²SCAN relaxation in a fixed cell, 5 runs (16 atoms, 216 k-points, spin-polarised): from 2.3 min (1 step) to 6.3 min (4 steps) on 16 vCPUs (Intel Xeon), summing to 23 min."]}}